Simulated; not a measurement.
{"formula": "CaZn2MnF8", "space_group": "I-4", "property": "orbital make-up of the electronic states", "method": {"name": "r²SCAN+U (U = 1.7 eV on Mn), with Löwdin's projections of the states", "program": "our DFT code", "known_error": "In our tests on eleven compounds of Cr to Ni, VASP's U, which acts on other orbitals than our DFT code's, gave the d states 1 to 9 points more of the valence edge, in one made the lowest empty state another band's, and moved the d states' centre up by up to 0.4 eV and the anion's p down by up to 0.6 in the five where those were compared, while another choice of orbitals often changes a share by 10 to 60% of itself."}, "notes": ["Our DFT code projects the states on free atoms' orbitals, made orthogonal by Löwdin's method, and our own script averages over energy, so counts and shares are approximate.", "A shell's centre is the mean energy of the middle 80% of its filled states, over all its element's atoms, and its marks are the means around their 10% and 90% points. Its count includes its share of the bonds, so a formally empty shell has one too.", "What a shell has below the lowest energy that is counted, as in the 2s bands of N, O and F, is left out, so its count can be short.", "In our tests against measurement (in arXiv:1505.05245 and arXiv:2007.11150), r²SCAN put the d states of Zn and Cd 1.6 to 3.2 eV too high.", "Energies are from the valence-band top, and states are counted down to −12 eV, or −17 for Zn 3d. A shell may have gaps between its marks, so its centre is a mean and needn't be a level. Weight in a distant band can pull a mark far out, and the centre too.", "The U lowers the filled states of the shell that it acts on and raises the empty ones, so these figures depend on its size.", "The shares of the highest filled and the lowest empty state are means over any states that are degenerate with them. Those within 0.3 eV can differ, since a flatter band nearby can outweigh that state.", "The empty d shell of Ca is projected on for the shares, and not for the counts.", "The d shell of Ca is wide enough to take in part of the neighbours' states, so its weight in the filled states can be too high.", "The remaining notes are on the crystal's structure and ground state.", "In our tests on five chlorides and bromides, the gap in r²SCAN with a U was up to 1.5 eV too narrow. We have tested no fluoride, whose gap may be several eV too narrow.", "r²SCAN+U can choose the wrong magnetic order, or give one to a crystal that really has none."], "caution": "Some of these results are doubtful; see the notes after them.", "structure": {"cell": {"a": 5.18, "c": 10.783}, "sites": [["Ca", "2a", 0, 0, 0], ["Zn", "2b", 0, 0, 0.5], ["Zn", "2c", 0, 0.5, 0.25], ["Mn", "2d", 0, 0.5, 0.75], ["F", "8g", 0.1806, 0.2619, 0.5928], ["F", "8g", 0.1931, 0.7624, 0.1627]], "relaxed_in": "r²SCAN+U (U = 1.7 eV on Mn)", "starting_structure": "a calculated one from the Alexandria database"}, "values": {"filled_shells": {"Zn 3d": {"electrons_per_atom": 9.9, "centre_eV": -3.89, "lower_mark_eV": -5.4, "upper_mark_eV": -1.9}, "Mn 3d": {"electrons_per_atom": 5.1, "centre_eV": -1.04, "lower_mark_eV": -3.9, "upper_mark_eV": -0.1}, "F 2p": {"electrons_per_atom": 5.8, "centre_eV": -3.4, "lower_mark_eV": -5.3, "upper_mark_eV": -1.8}}, "shares_within_0.3_eV_of_the_valence_band_top_percent": {"Mn 3d": 70, "F 2p": 26, "Zn 3d": 2, "the rest": 2}, "shares_within_0.3_eV_of_the_conduction_band_bottom_percent": {"F 2p": 5, "the rest": 95}, "shares_of_the_highest_filled_state_percent": {"Mn 3d": 68, "F 2p": 29, "Zn 3d": 2, "the rest": 1}, "shares_of_the_lowest_empty_state_percent": {"F 2p": 3, "the rest": 97}, "other_spins_edge_below_the_valence_band_top_eV": 1.44, "other_spins_edge_above_the_conduction_band_bottom_eV": 0.29, "top_and_bottom_have_opposite_spins": false}, "ground_state": {"method": "r²SCAN+U", "program": "our DFT code", "energy_above_hull_meV_per_atom": 27, "magnetic_order": "ferromagnetic", "kind_of_order_is_decided_in_this_method": false}, "notes_on_the_results": {"notes": ["The rest of the states lies in shells that aren't named, such as most elements' outer s, or in no orbital, as between the atoms. At the conduction-band bottom it is so large that the named shells are a poor description. Most metals' empty p shells aren't projected on, so their neighbours' counts and shares take in part of that weight.", "The remaining notes are on the crystal's structure and ground state.", "The magnetic order is undecided, since the lowest states are too close to rank with confidence.", "The gap depends on the order: in r²SCAN+U and on the same k-points, another state, with opposed spins and no net moment, has a gap that is 0.17 eV wider."]}, "run_times": {"this_property": ["Our DFT code, r²SCAN+U single point with density of states, 2 runs (12 atoms, 6×6×6 k-mesh, 12×12×12 k-mesh for the density of states, spin-polarised): 47 to 77 s each on 16 vCPUs (AMD EPYC).", "Of these, the runs added for the analysis of the shells (methods run: r²SCAN+U) used 13 vCPU-minutes.", "Of these, the runs added for the analysis of the band edges (methods run: r²SCAN+U) used 21 vCPU-minutes.", "A calculation may also rest on runs that weren't added for it."]}}